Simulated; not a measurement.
{"formula": "Ca8H2As4O", "space_group": "I4/mmm", "property": "band gap", "method": {"name": "HSE06, without phonons or spin–orbit coupling, but for the values that name the coupling", "program": "dft", "known_error": "In our tests on 150 semiconductors to which it gave 1 to 4 eV, HSE06 missed the measured gap by 0.3 eV on average, and was up to about 1 eV too narrow in ionic ones."}, "notes": ["Coordinates of k are in the reciprocal axes of the conventional cell."], "values": {"band_gap_eV": 1.86, "gap_type": "indirect, but nearly direct", "valence_top_at": "zone-boundary point k = (0, 0, 1)", "conduction_bottom_at": "zone-boundary point k = (0.5, 0.5, 0)", "least_direct_gap_eV": 1.88, "least_direct_gap_at": "zone-boundary point k = (0, 0, 1)", "band_gap_with_spin_orbit_eV": 1.82}, "structure": {"cell": {"a": 4.474, "c": 31.896}, "sites": [["Ca", "4c", 0, 0.5, 0], ["Ca", "4d", 0, 0.5, 0.25], ["Ca", "4e", 0, 0, 0.0842], ["Ca", "4e", 0, 0, 0.3417], ["H", "4e", 0, 0, 0.2724], ["As", "4e", 0, 0, 0.1789], ["As", "4e", 0, 0, 0.4336], ["O", "2a", 0, 0, 0]], "relaxed_in": "r²SCAN", "starting_structure": "a calculated one, made by putting other elements into a structure from the Materials Project or the Crystallography Open Database and relaxing it with the learned potential PET-OMat"}, "ground_state": {"method": "r²SCAN", "program": "dft", "energy_above_hull_meV_per_atom": 16, "band_gap_eV": 1.52, "magnetic_order": "none"}, "notes_on_the_results": {"notes": ["The gap with spin–orbit coupling is HSE06's, less the 0.04 eV that the coupling takes from the gap in r²SCAN on this structure."]}, "run_times": {"this_property": ["HSE06 single point with band energies (15 atoms, 25 k-points, bands at 4 k-points): 15 s on 16 vCPUs (Intel Xeon).", "r²SCAN+SOC single point with band energies (15 atoms, 25 k-points, with a search for the band edges over many further k-points): 20 s on 16 vCPUs (Intel Xeon).", "Together these used 9.3 vCPU-minutes.", "Of these, the runs added for a study of the band edges with spin–orbit coupling (methods run: r²SCAN+SOC) used 5.3 vCPU-minutes.", "A calculation may also rest on runs that weren't added for it."]}}